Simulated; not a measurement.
{"formula": "Ni3(P2O7)2", "space_group": "P-1", "property": "Bader charges", "method": {"name": "r²SCAN+U+rVV10 (U = 2.4 eV on Ni), with Bader's analysis of the density", "program": "our DFT code", "known_error": "In our tests on over 100 crystals, our DFT code's and VASP's mean charges of an element differed by 0.01 e in the median, and by about 0.3 e at most, in perchlorates, where our DFT code's match a calculation with all the electrons."}, "notes": ["Sites are numbered by element in the order of the structure's list, and are given only where an element's atoms differ by 0.05 e or more.", "A Bader charge is not an oxidation state: in a salt it's usually smaller, and in an alloy it also counts how the atoms share the space.", "Our own script averages the atoms' charges, and gives any maximum of the density on a bond between two like atoms of a non-metal or metalloid to those atoms.", "The remaining notes are on the crystal's structure and ground state.", "In our tests on oxides, the gap in r²SCAN with a U missed measured ones by 0.5 eV on average, and was about as often too wide as too narrow.", "r²SCAN+U+rVV10 can choose the wrong magnetic order, or give one to a crystal that really has none."], "caution": "The crystal's structure or ground state is in some doubt; see the notes after the results.", "structure": {"cell": {"a": 5.177, "b": 6.267, "c": 15.379, "alpha": 84.56, "beta": 78.77, "gamma": 72.87}, "sites": [["Ni", "2i", -0.0057, 0.1925, 0.3182], ["Ni", "2i", 0.1845, 0.7959, 0.0979], ["Ni", "2i", 0.2622, 0.4284, 0.8264], ["P", "2i", 0.1251, 0.6664, 0.3005], ["P", "2i", 0.291, 0.2913, 0.0422], ["P", "2i", 0.4012, 0.8888, 0.8176], ["P", "2i", 0.3949, 0.3206, 0.4272], ["O", "2i", 0.0545, 0.4823, 0.7111], ["O", "2i", -0.0451, 0.891, 0.3347], ["O", "2i", 0.1045, 0.5027, 0.0883], ["O", "2i", 0.1557, 0.1068, 0.0529], ["O", "2i", 0.2048, 0.1222, 0.8348], ["O", "2i", 0.2698, 0.7407, 0.7787], ["O", "2i", 0.2965, 0.7453, 0.581], ["O", "2i", 0.2707, 0.1529, 0.3998], ["O", "2i", 0.2599, 0.365, 0.5238], ["O", "2i", 0.3238, 0.6829, 0.2138], ["O", "2i", 0.3188, 0.0998, 0.2292], ["O", "2i", 0.3191, 0.5472, 0.369], ["O", "2i", 0.4158, 0.3404, 0.9467], ["O", "2i", 0.4375, 0.7814, 0.9142]], "relaxed_in": "r²SCAN+U+rVV10 (U = 2.4 eV on Ni)", "starting_structure": "a calculated one from the Materials Project"}, "values": {"mean_charges_e": {"Ni": 1.49, "P": 3.89, "O": -1.43}, "charges_of_unlike_sites_e": {"Ni1": 1.58, "Ni2": 1.44, "Ni3": 1.46, "O1": -1.42, "O2": -1.37, "O3": -1.5, "O4": -1.52, "O5": -1.48, "O6": -1.49, "O7": -1.32, "O8": -1.29, "O9": -1.04, "O10": -1.45, "O11": -1.43, "O12": -1.6, "O13": -1.49, "O14": -1.61}, "mean_basin_volumes_Å3": {"Ni": 8.9, "P": 2.8, "O": 13.9}}, "ground_state": {"method": "r²SCAN+U+rVV10", "program": "our DFT code", "energy_above_hull_meV_per_atom": 113, "magnetic_order": "antiferromagnetic"}, "notes_on_the_results": {"notes": ["The remaining notes are on the crystal's structure and ground state.", "The crystal's relaxation moved far from the starting structure."]}, "run_times": {"this_property": ["Our DFT code, r²SCAN+U+rVV10 single point with Bader charges (84 atoms, 120 k-points, spin-polarised): 18 min on 32 vCPUs (Intel Xeon)."]}}